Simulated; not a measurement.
{"formula": "Nb2RuAu", "space_group": "I4/mmm", "property": "Mössbauer parameters", "of": {"nucleus": "197Au"}, "method": {"name": "r²SCAN", "program": "dft", "known_error": "Those of linear gold(I) were 11 to 38% too small, and those of square-planar gold(III) up to 1.9 mm/s off, most of all where the measured one is near zero."}, "notes": ["Spin–orbit coupling is left out, which can move the gradients at and beside Au. In our tests it moved some heavy elements' by next to nothing, and Bi's in Bi₂Se₃ by over half.", "The line was fitted to shifts from −1.47 to +2.45 mm/s, so one outside that range may be further off."], "values": {"sites": {"Au": {"isomer_shift_mm_per_s": null, "quadrupole_splitting_mm_per_s": 0.29, "Vzz_1e21_V_per_m2": 2.7, "asymmetry": 0, "Vzz_axis": "along c"}}}, "structure": {"cell": {"a": 4.037, "c": 8.017}, "sites": [["Nb", "4d", 0, 0.5, 0.25], ["Ru", "2a", 0, 0, 0], ["Au", "2b", 0, 0, 0.5]], "relaxed_in": "r²SCAN", "starting_structure": "a calculated one from the Alexandria database"}, "ground_state": {"method": "r²SCAN", "program": "dft", "energy_above_hull_meV_per_atom": 48, "magnetic_order": "none"}, "notes_on_the_results": {"notes": ["The parameters are for atoms at rest. Velocities are for the γ ray of 77.3 keV. The splitting has the sign of eQVzz, for the ground level's tabulated quadrupole moment Q of +547 mb (Stone, IAEA, INDC(NDS)-0833, 2021).", "At Au the isomer shift comes out as +4.84 mm/s.", "By Löwdin's projections in the DFT code, Au's d orbitals hold 9.42 electrons, and dxy + dx²−y² − (dxz + dyz)/2 − dz² is +0.01, with z along the axis of Vzz. These counts move charge from anions to cations, so they compare only between sites with like neighbours, and to about 0.03 electron. A positive imbalance makes Vzz more positive, but uneven p orbitals, which aren't counted, often outweigh it.", "The isomer shift is against a source in Pt, from the density at the nucleus by a straight line that is fitted to the measured shifts of 12 sites. It misses those by nearly a fifth of their range, so the shift isn't given as a value."]}, "run_times": {"this_property": ["r²SCAN single point with electric field gradients (4 atoms, 16,000 k-points): 2.2 min on 4 vCPUs (Intel Xeon).", "r²SCAN single point with electric field gradients on a coarser k-mesh as a check (4 atoms, 6,400 k-points): 60 s on 4 vCPUs (Intel Xeon).", "r²SCAN single point (4 atoms, 3,456 k-points): 20 s on 4 vCPUs (AMD EPYC).", "Together these used 14 vCPU-minutes."]}}